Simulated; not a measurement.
{"formula": "MnAlSi", "space_group": "I4mm", "property": "infrared spectrum", "method": {"name": "r²SCAN, from the harmonic vibrations at Γ and the Born charges", "program": "dft", "known_error": "In our tests of r²SCAN on 200 measured infrared and Raman lines of 41 crystals, half of the frequencies were within 1.6% and nine in ten within 7%, soft ones worst, but no intensity was compared with a measurement."}, "notes": ["By symmetry, the optical modes are 2A1 + 2E, seen in both Raman and infrared spectra.", "The lines are at their harmonic, transverse frequencies. Stability away from Γ wasn't calculated. Intensities are areas, averaged over directions and for a mole of the formula as it's written. A relative one has the largest as 100. Brackets give the direction of the field that is absorbed. Only the main shares of the kinetic energy are given. A line with no motion named may still stretch bonds.", "The remaining notes are on the crystal's structure and ground state.", "In an intermetallic compound, boride, carbide or silicide of a transition metal, the gap in r²SCAN can be too wide as well as too narrow."], "values": {"infrared_active_lines": 4, "strongest_line_cm-1": 314, "its_intensity_km_per_mol": 3101, "total_intensity_km_per_mol": 4726, "highest_polar_longitudinal_frequency_cm-1": 512, "lines": [{"frequency_cm-1": 314, "symmetry": "E (⊥ c)", "relative_intensity": 100, "raman_active": true, "kinetic_energy": "Mn 46%, Al 45%"}, {"frequency_cm-1": 319, "symmetry": "A1 (∥ c)", "relative_intensity": 40, "raman_active": true, "kinetic_energy": "Mn 50%, Si 26%, Al 24%", "motion": "stretches Mn–Si"}, {"frequency_cm-1": 360, "symmetry": "E (⊥ c)", "relative_intensity": 12, "raman_active": true, "kinetic_energy": "Si 66%, Al 30%", "motion": "stretches Al–Si and Mn–Si"}, {"frequency_cm-1": 512, "symmetry": "A1 (∥ c)", "relative_intensity": 0, "raman_active": true, "kinetic_energy": "Al 52%, Si 48%", "motion": "stretches Al–Si"}]}, "structure": {"cell": {"a": 2.998, "c": 7.924}, "sites": [["Mn", "2a", 0, 0, 0], ["Al", "2a", 0, 0, 0.3272], ["Si", "2a", 0, 0, 0.6419]], "relaxed_in": "r²SCAN", "starting_structure": "a calculated one from the Alexandria database"}, "ground_state": {"method": "r²SCAN", "program": "dft", "energy_above_hull_meV_per_atom": 29, "magnetic_order": "none"}, "notes_on_the_results": {"notes": ["The Born charges, as means over directions and each element's atoms, are −6.64 for Mn, 3.05 for Al and 3.59 for Si.", "The remaining notes are on the crystal's structure and ground state.", "The crystal lies 29 meV per atom above another structure of this formula, one from our own calculations in space group P4/nmm."]}, "run_times": {"this_property": ["r²SCAN DFPT Γ-point phonons, permittivity and Born charges with their ground state (3 atoms, 800 k-points, 1,600-point k-mesh for the field's response in a reduced basis): 3.0 min on 4 vCPUs (Intel Xeon)."]}}